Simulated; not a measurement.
{"formula": "PdGeS3", "space_group": "C2/m", "property": "point defect", "of": {"defect": "Ge on Pd's site"}, "method": {"name": "r²SCAN+rVV10 supercell at one k-point, searched from several starting structures in PBEsol, corrected for its size, and set against HSE06's band edges", "program": "VASP 6.6.1, with our DFT code for the band edges and the permittivity, and pydefect 0.10.1 for the correction", "known_error": "This sort of defect wasn't checked systematically, but donors' levels deeper than 0.1 eV were 0.4 eV from measured ones on average, and anion vacancies' 0.6 eV; formation energies were 0.5 eV off for Schottky and Frenkel pairs, nearly all in halides, and a like calculation of neutral oxygen vacancies was 0.8 eV off."}, "notes": ["Charges from +2 to 0 were calculated, in a supercell of 50 atoms whose images lie 9.9 Å apart. There, at one mean-value k-point, away from Γ, VASP relaxed nine defect structures with PBEsol, and then, with r²SCAN+rVV10, the best at each charge that the defect held. A relaxation stops, often at its first step in the second functional, once it is predicted to gain under 4 meV more in the first or 8 meV in the second, and that gain is counted. One that runs out of steps may have up to 50 meV left. The size correction (after Kumagai and Oba) uses a static permittivity of 5.9 to 11.2 by axis.", "The remaining notes are on the crystal's structure and ground state.", "The gap in r²SCAN+rVV10 is typically 20 to 30% too narrow, by our tests."], "caution": "Some of these results are doubtful; see the notes after them.", "structure": {"cell": {"a": 14.185, "b": 3.462, "c": 9.102, "beta": 106.76}, "sites": [["Pd", "4i", 0.1137, 0, 0.4724], ["Ge", "4i", 0.4145, 0, 0.1917], ["S", "4i", 0.1289, 0, 0.9679], ["S", "4i", 0.3227, 0, 0.3543], ["S", "4i", 0.4221, 0, 0.7073]], "relaxed_in": "r²SCAN+rVV10", "starting_structure": "a calculated one from the Materials Project"}, "values": {"host_band_gap_eV": 2.23, "stable_charges": [2, 1, 0], "further_charges_may_be_stable": true, "transition_levels": [{"charges": "+2/+1", "above_valence_band_eV": 0.08, "below_conduction_band_eV": 2.14}, {"charges": "+1/0", "above_valence_band_eV": 0.86, "below_conduction_band_eV": 1.37}], "formation_energy_with_fermi_level_at_valence_band_top_eV": {"+2": -0.34, "+1": -0.26, "0": 0.6}, "formation_energy_with_fermi_level_in_mid_gap_eV": 0.6, "growth_for_these_energies": {"favours_the_defect": "most", "chemical_potentials_from_elements_at_0_K_eV": {"Ge": -0.59, "Pd": -0.64}, "in_equilibrium_with": ["solid GeS₂ from the Materials Project", "solid PdGeS (structure by analogy)"]}, "opposite_growth": {"chemical_potentials_from_elements_at_0_K_eV": {"Ge": -1.03, "Pd": -0.85}, "in_equilibrium_with": ["solid PdS from the Materials Project", "solid PdS₂ from the Materials Project"], "adds_to_formation_energy_eV": 0.23}, "unpaired_electrons": {"+2": 0, "+1": 1, "0": 0}, "capture_of_a_carrier": {"charge_before": 1, "captures": "electron", "zero_phonon_line_eV": 1.37, "relaxation_energy_eV": 0.16, "mean_phonon_energy_meV": 29, "huang_rhys_factor": 5.5, "classical_barrier_to_nonradiative_capture_eV": 2.25, "emission_peak_if_radiative_eV": 1.2, "emission_width_at_300_K_eV": 0.23}}, "ground_state": {"method": "r²SCAN+rVV10", "program": "our DFT code", "energy_above_hull_meV_per_atom": 0, "magnetic_order": "none"}, "notes_on_the_results": {"notes": ["Aligned by the mean electrostatic potential, HSE06's valence-band top lies 0.54 eV below r²SCAN+rVV10's, and its conduction-band bottom 0.36 eV above r²SCAN+rVV10's, whose gap is 1.32 eV with the supercell's settings. Unless it is said below, a deep level stays put while those edges move, so its depth changes by that edge's shift.", "At a charge of +2, it has 4 S at 2.39 to 2.43 Å and 1 Pd at 2.54 Å, where Pd had 4 S at 2.34 Å, and lies 0.7 Å off the site. At a charge of +1, with one unpaired electron and 53% of the atoms' spin on one Pd and one Ge, it has 4 S at 2.44 to 2.48 Å and 1 Pd at 2.56 Å, where Pd had 4 S at 2.34 Å, and lies 0.7 Å off the site. At a charge of 0, it has 4 S at 2.52 to 2.55 Å and 1 Pd at 2.57 Å, where Pd had 4 S at 2.34 Å, and lies 0.7 Å off the site.", "At a charge of +1 the defect can capture an electron from the conduction-band bottom, which frees 1.37 eV. The atoms then move, by 1.9 amu^½ Å in mass-weighted distance, and give 0.16 eV to phonons, so the emission peaks at 1.20 eV. Of that relaxation, 0.03 eV is the correction for the cell's size, mostly for the ions' polarisation beyond it. The motion and its forces are only those within the cell. By the forces that set off that motion, the phonons' mean energy is 29 meV, and so the Huang–Rhys factor is 5.5. That makes the band 0.16 eV wide at half its height in the cold, and 0.23 eV at 300 K. The two states' parabolas cross 2.3 eV up, which is the classical barrier to capture without light. Any error in HSE06's gap passes into these energies. Stiff modes rule the phonons' mean energy, so the Huang–Rhys factor is a lower bound. In our tests in GaN, this method's emission peaks were 0.15 to 0.9 eV too low.", "No run was made at a negative charge, since the search stops where PBEsol shows no level of the defect's own for more electrons, so such a state isn't ruled out. That near the valence-band top, and at so high a charge, (+2/+1) may not lie in the gap at all, given the error of the correction for the cell's size.", "With the Fermi level less than 0.26 eV above the valence-band top its energy is below zero, so it would form until it had pushed the Fermi level back.", "The level (+2/+1) lies inside r²SCAN's own valence band, and would leave the gap if it moved with that edge to HSE06's. Places off the site weren't searched at a charge of +2, and so small an ion may lie lower at one. Only the nearest neighbours are listed, so longer bonds may be left out."]}, "run_times": {"this_property": ["Our DFT code, r²SCAN single point, 2 runs (10 atoms): 12 s (60 k-points) and 22 s (225 k-points) on 4 vCPUs (AMD EPYC).", "Our DFT code, r²SCAN single point with band energies (10 atoms, 60 k-points, bands at 104 k-points): 7 s on 16 vCPUs (AMD EPYC).", "Our DFT code, r²SCAN single point with band energies, 3 runs (10 atoms): from 9 s (96 k-points, bands at 4 k-points) to 12 s (60 k-points, bands at 52 k-points) on 4 vCPUs (AMD EPYC), summing to 33 s.", "Our DFT code, HSE06 single point with band energies (10 atoms, 81 k-points, bands at 5 k-points): 1.8 min on 16 vCPUs (AMD EPYC).", "Our DFT code, r²SCAN DFPT Γ-point phonons, permittivity and Born charges with their ground state (10 atoms, 81 k-points, 192-point k-mesh for the density and further k-points of its own for the field's response): 65 s on 16 vCPUs (AMD EPYC).", "pydefect, finite-size charge corrections, 7 runs: 2 to 3 s each on 4 vCPUs, summing to 20 s.", "Its runs, timed or not, include those on the perfect crystal, and any on an element, but not those behind its hull of competing phases."]}}